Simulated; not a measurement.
{"formula": "La2Rh2Ag", "space_group": "P4/mbm", "property": "Bader charges", "method": {"name": "r²SCAN, with Bader's analysis of the density", "program": "our DFT code", "known_error": "In our tests on over 100 crystals, our DFT code's and VASP's mean charges of an element differed by 0.01 e in the median, and by about 0.3 e at most, in perchlorates, where our DFT code's match a calculation with all the electrons."}, "notes": ["A Bader charge is not an oxidation state: in a salt it's usually smaller, and in an alloy it also counts how the atoms share the space.", "Our own script averages the atoms' charges, and gives any maximum of the density on a bond between two like atoms of a non-metal or metalloid to those atoms.", "Electrons between the atoms, as in an electride, count as an atom's unless the density has a maximum there."], "values": {"mean_charges_e": {"La": 1.38, "Rh": -1.11, "Ag": -0.55}, "mean_basin_volumes_Å3": {"La": 21.2, "Rh": 23.0, "Ag": 24.7}}, "structure": {"cell": {"a": 7.646, "c": 3.872}, "sites": [["La", "4g", 0.171, 0.671, 0], ["Rh", "4h", 0.3647, 0.8647, 0.5], ["Ag", "2b", 0, 0, 0.5]], "relaxed_in": "r²SCAN", "starting_structure": "a calculated one, made by putting other elements into a structure from the Materials Project or the Crystallography Open Database and relaxing it with the learned potential PET-OMat"}, "ground_state": {"method": "r²SCAN", "program": "our DFT code", "energy_above_hull_meV_per_atom": 54, "magnetic_order": "none"}, "run_times": {"this_property": ["Our DFT code, r²SCAN single point with Bader charges (10 atoms, 400 k-points): 31 s on 4 vCPUs (AMD EPYC)."]}}